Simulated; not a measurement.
{"formula": "MgIn2GeN4", "space_group": "I-42m", "property": "electronic permittivity and Born charges", "method": {"name": "HSE06 perturbation theory, with the ions held, on the structure from r²SCAN", "program": "dft", "known_error": "In our tests of HSE06 on 19 crystals without moments, the electronic permittivity was typically 2% from the measured one, and at worst 35% too low."}, "notes": ["Those differ slightly, which adds to the error of any difference between the runs, and can by itself fail a check.", "The indices and the reflectance, at normal incidence, hold well below the gap and above the vibrations, and the polarisability is by Clausius and Mossotti's relation. A single permittivity is a mean over directions, and the single index and the reflectance follow from the mean electronic permittivity. The principal indices are listed lowest first, and the birefringence is their spread.", "Tensors have x along a and y in the plane of a and b, and a Born tensor is that of the atom at its site's listed position, with a row for each direction of the field.", "The structure's stability wasn't tested in HSE06.", "The remaining notes are on the crystal's structure and ground state.", "The gap in r²SCAN is typically 20 to 30% too narrow, by our tests."], "caution": "Some of these results are doubtful; see the notes after them.", "values": {"electronic_permittivity": 5.6, "refractive_index": 2.37, "principal_refractive_indices": [2.355, 2.355, 2.39], "birefringence": 0.035, "reflectance_below_the_gap": 0.165, "electronic_polarisability_Å3_per_formula_unit": 15.7, "electronic_permittivity_tensor": [[5.55, 0, 0], [0, 5.55, 0], [0, 0, 5.71]], "born_charges_e": [{"site": "Mg", "mean": 1.99, "tensor": [[2.09, 0, 0], [0, 2.09, 0], [0, 0, 1.8]]}, {"site": "In", "mean": 2.83, "tensor": [[2.85, 0.21, 0], [-0.21, 2.85, 0], [0, 0, 2.8]]}, {"site": "Ge", "mean": 3.15, "tensor": [[2.92, 0, 0], [0, 2.92, 0], [0, 0, 3.61]]}, {"site": "N", "mean": -2.7, "tensor": [[-2.68, -0.03, 0.35], [-0.03, -2.68, 0.35], [0.39, 0.39, -2.75]]}]}, "structure": {"cell": {"a": 4.838, "c": 9.295}, "sites": [["Mg", "2a", 0, 0, 0], ["In", "4d", 0, 0.5, 0.25], ["Ge", "2b", 0, 0, 0.5], ["N", "8i", 0.2295, 0.2295, 0.3891]], "relaxed_in": "r²SCAN", "starting_structure": "a calculated one from the Alexandria database"}, "ground_state": {"method": "r²SCAN", "program": "dft", "energy_above_hull_meV_per_atom": 40, "magnetic_order": "none"}, "notes_on_the_results": {"notes": ["The field's k-mesh was a little too coarse. So HSE06's response is corrected by two thirds of the change that r²SCAN shows from that mesh to a converged one, since HSE06's electronic permittivity changed by about that share in our tests. Uncorrected, the mean electronic permittivity is 5.47.", "Where the gap without exact exchange is narrow or closed, as it is here, HSE06's electronic permittivity can be far off."]}, "run_times": {"this_property": ["HSE06 single point (8 atoms, 75 k-points): 12 s on 16 vCPUs (AMD EPYC).", "HSE06 DFPT permittivity and Born charges with their ground state (8 atoms, 75 k-points): 5.3 min on 16 vCPUs (AMD EPYC).", "r²SCAN DFPT permittivity and Born charges with their ground state (8 atoms, 75 k-points): 64 s on 4 vCPUs (AMD EPYC).", "r²SCAN DFPT permittivity and Born charges with their ground state (8 atoms, 200 k-points, further k-points of its own for the field's response): 33 s on 16 vCPUs (AMD EPYC).", "Together these used 1.7 vCPU-hours."]}}